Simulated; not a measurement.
{"material": "LaC₂ on InAs(110)", "family": "metallic compounds on III–V and II–VI semiconductors", "design": {"semiconductor": "InAs", "face": "(110)", "contact": "LaC2"}, "name": "LaC₂ on InAs(110)", "semiconductor": "InAs", "semiconductor_face": "(110)", "contact": "LaC2", "contact_structure": "relaxed from COD 4124622", "contact_space_group": "I4/mmm", "spin": "none, so any magnetic order is left out", "terminating_element": null, "segregated_element": null, "method": "Periodic cells of alternating semiconductor and contact, each with two interfaces and its own orientation of the contact, which takes the strain. The learned potential PET-MAD chose each cell's endings and arrangement. Our DFT code then relaxed all but the semiconductor's middle in r²SCAN (PAW, 480 eV). A barrier joins r²SCAN's Fermi level to the bulk's HSE06 band edges through the electrostatic potential in that middle, with spin–orbit coupling in the valence edge. It and the interface energy are means of the cell's two interfaces. The interface energy is against the bulk semiconductor and the strained contact, whose strain energy is the learned potential's, at the chemical potentials given, which are in the middle of any range that is left free, and against the pure element for any added atoms. That with no reservoir has each cell at the potentials that favour it least, of those that the two crystals allow. A relaxation has settled once its forces are under 0.12 eV/Å and the next step promises under 0.03 eV, or once they are under 0.35 eV/Å and two steps have gained under 0.03 eV.", "check_against_measurements": {"summary": "This method failed its comparison with measurements on such contacts. Against 47 published barriers of cleanly laid contacts on III–V crystals, nearly all pure metals and two on an antimony-covered face, it was 0.30 eV off (root mean square), and 0.19 eV too low on average. The difference between two contacts on one crystal was 0.22 eV off, which is worse than the 0.17 eV of predicting none, though the difference between two semiconductors under one metal did beat that. These compounds, the ordered alloys and interface energies are unchecked. So these values are this method's, and aren't known to be a real contact's.", "properties": {}}, "notes": ["arsenic's chemical potential is against its layers as r²SCAN relaxed them, which lie much further apart than in grey arsenic", "every interface is clean and at 0 K; the search lets the outer 3 to 4 Å of each crystal mix, which for a reactive metal can take up most or all of the contact, as that may be only 11 Å thick", "the search is short and can miss the lowest arrangement, and the barriers have no image lowering or band bending", "the k-mesh is shifted to leave out the zone's centre, so states at a band's very edge aren't sampled; a negative barrier means that the Fermi level lies in the band, and its size is rough", "VASP supplied the band edges' small steps from the k-mesh to the true extrema, and the spin–orbit shift"], "caution": "Some of these results are doubtful; see the notes after them.", "electron_barrier_eV": -0.72, "hole_barrier_eV": 0.97, "hse06_band_gap_eV": 0.25, "interface_energy_J_per_m2": -0.6, "interface_energy_with_no_reservoir_J_per_m2": -0.09, "values_are": "means over the cells", "cells_without_a_result": 0, "barrier_standard_error_eV": 0.09, "barrier_standard_error_is": "from the difference between a cell's two interfaces", "chemical_potentials_against_the_elements_eV": {"In": -0.39, "As": -0.39, "La": -0.6, "C": -0.3}, "cells": [{"contact_face": "(101)", "contact_strains_percent": [4.9, -5.2], "area_angstrom2": 105.5, "formula": "C56As55In53La38", "electron_barrier_eV": -0.69, "hole_barrier_eV": 0.94, "interface_energy_J_per_m2": -0.64, "rough_electron_barriers_at_the_semiconductors_upper_and_lower_faces_from_the_field_in_its_middle_eV": [-0.6, -0.77], "k_mesh": [4, 2, 1], "largest_force_eV_per_angstrom": 0.08, "relaxation_settled": true, "thickest_mixed_layer_angstrom": 2.8, "contact_atoms": 94, "contact_atoms_over_3.6_angstrom_from_the_semiconductors": 75, "structure_from_the_learned_potential": {"lattice_angstrom": [[4.319, 6.108, 0.0], [-12.957, 6.108, 0.0], [-4.313, -0.069, 45.9]], "species": ["C", "C", "C", "C", "C", "C", "C", "C", "C", "C", "C", "C", "C", "C", "La", "La", "La", "La", "La", "La", "La", "As", "As", "As", "In", "As", "In", "In", "In", "In", "La", "La", "In", "In", "In", "As", "As", "As", "As", "As", "As", "In", "In", "As", "As", "In", "In", "As", "In", "As", "As", "In", "In", "In", "As", "In", "As", "In", "As", "In", "As", "In", "As", "In", "As", "In", "As", "In", "As", "In", "As", "In", "As", "In", "As", "In", "As", "In", "As", "In", "As", "In", "As", "In", "As", "In", "As", "In", "As", "In", "As", "In", "As", "In", "As", "In", "As", "In", "As", "In", "As", "In", "As", "As", "In", "In", "As", "In", "As", "In", "As", "In", "As", "In", "As", "In", "As", "In", "As", "In", "In", "La", "In", "As", "In", "In", "As", "As", "As", "As", "As", "As", "La", "La", "La", "La", "La", "La", "La", "C", "C", "C", "C", "C", "C", "C", "C", "C", "C", "C", "C", "C", "C", "La", "La", "La", "La", "La", "La", "La", "C", "C", "C", "C", "C", "C", "C", "C", "C", "C", "C", "C", "C", "C", "La", "La", "La", "La", "La", "La", "La", "C", "C", "C", "C", "C", "C", "C", "C", "C", "C", "C", "C", "C", "C", "La", "La", "La", "La", "La", "La", "La"], "cartesian_positions_angstrom": [[-0.253, 3.76, -18.848], [-6.442, 9.018, -18.812], [-7.018, 4.74, -18.802], [-3.868, 2.027, -18.786], [3.415, 5.444, -18.808], [-10.106, 7.229, -18.782], [-3.255, 6.424, -18.723], [-0.309, 0.337, -18.268], [0.312, 4.685, -18.138], [-5.858, 9.929, -18.101], [-2.668, 7.372, -18.071], [-6.44, 5.648, -18.076], [-3.274, 2.927, -18.067], [-9.538, 8.139, -18.06], [0.915, 2.142, -16.962], [-5.706, 3.214, -16.905], [-8.88, 5.565, -16.836], [-5.1, 7.503, -16.793], [1.518, 6.457, -16.811], [-8.284, 9.974, -16.775], [-2.055, 4.727, -16.746], [-0.256, 0.13, -15.112], [-3.453, 9.525, -14.948], [-4.255, 5.48, -14.646], [-2.056, 7.199, -14.524], [0.317, 4.444, -14.478], [-7.705, 7.557, -14.419], [-1.605, 2.392, -14.396], [-10.347, 9.074, -14.082], [-5.824, 9.983, -13.925], [-4.376, 3.17, -12.768], [-8.207, 11.747, -12.384], [-8.941, 6.097, -12.084], [-4.5, 6.495, -12.062], [0.243, 5.666, -12.023], [-6.575, 8.068, -11.947], [-2.049, 1.383, -11.907], [-1.995, 7.284, -11.768], [-10.841, 7.919, -11.773], [-4.346, 4.598, -9.998], [-8.597, 4.65, -9.831], [-2.126, 3.003, -9.75], [-2.193, 9.14, -9.735], [0.05, 4.489, -9.691], [-8.68, 10.807, -9.623], [-6.522, 9.331, -9.55], [-10.705, 9.177, -9.484], [-2.166, 7.619, -7.598], [-4.309, 6.066, -7.597], [-6.442, 7.61, -7.576], [-2.205, 1.548, -7.57], [-0.011, 6.094, -7.564], [-8.59, 6.077, -7.56], [-0.027, 0.051, -7.471], [-10.765, 7.557, -7.475], [-6.478, 9.162, -5.399], [-8.638, 4.581, -5.399], [-6.478, 3.054, -5.399], [-4.319, 4.581, -5.399], [-10.797, 9.162, -5.399], [-8.638, 10.689, -5.399], [-2.16, 3.054, -5.399], [0.0, 4.581, -5.399], [-8.638, 6.108, -3.239], [-6.478, 7.635, -3.239], [-4.319, 6.108, -3.239], [-2.16, 7.635, -3.239], [-12.957, 6.108, -3.239], [-10.797, 7.635, -3.239], [0.0, 6.108, -3.239], [-2.16, 1.527, -3.239], [-6.478, 9.162, -1.08], [-8.638, 4.581, -1.08], [-6.478, 3.054, -1.08], [-4.319, 4.581, -1.08], [2.16, 3.054, -1.08], [-8.638, 10.689, -1.08], [-2.16, 3.054, -1.08], [0.0, 4.581, -1.08], [-8.638, 6.108, 1.08], [-6.478, 7.635, 1.08], [-4.319, 6.108, 1.08], [-2.16, 7.635, 1.08], [-12.957, 6.108, 1.08], [-10.797, 7.635, 1.08], [0.0, 6.108, 1.08], [-2.16, 1.527, 1.08], [-6.478, 9.162, 3.239], [-8.638, 4.581, 3.239], [-6.478, 3.054, 3.239], [-4.319, 4.581, 3.239], [-10.797, 9.162, 3.239], [-8.638, 10.689, 3.239], [-2.16, 3.054, 3.239], [0.0, 4.581, 3.239], [-8.638, 6.108, 5.399], [-6.478, 7.635, 5.399], [-4.319, 6.108, 5.399], [-2.16, 7.635, 5.399], [-12.957, 6.108, 5.399], [-10.797, 7.635, 5.399], [0.0, 6.108, 5.399], [-2.16, 1.527, 5.399], [-4.309, 4.304, 7.31], [-1.974, 3.101, 7.51], [-2.296, 9.141, 7.532], [-8.696, 4.605, 7.562], [-6.517, 9.153, 7.571], [-8.695, 10.647, 7.59], [2.111, 3.004, 7.646], [0.08, 4.73, 7.728], [-4.245, 6.36, 8.755], [-6.353, 7.599, 9.737], [4.218, 5.971, 9.788], [-2.086, 1.827, 9.789], [-8.485, 5.923, 9.826], [-2.335, 7.798, 9.808], [-0.051, 6.474, 9.839], [-10.787, 7.388, 9.864], [-7.549, 9.516, 11.838], [-1.665, 3.407, 11.959], [-4.354, 6.858, 12.006], [2.635, 5.403, 12.124], [-0.063, 5.582, 12.426], [-8.082, 4.886, 12.433], [-11.078, 7.598, 12.481], [-3.63, 4.356, 13.472], [-0.606, 1.482, 13.528], [-10.499, 5.22, 13.643], [-6.735, 6.966, 13.692], [-3.013, 8.731, 13.736], [-9.667, 9.488, 13.779], [0.668, 3.985, 15.123], [-2.914, 2.068, 15.362], [-5.907, 4.62, 15.442], [-2.28, 6.429, 15.44], [-5.401, 9.012, 15.549], [-9.04, 7.202, 15.6], [-8.404, 11.676, 15.666], [1.459, 2.144, 16.678], [1.978, 5.613, 16.65], [-1.663, 3.812, 16.7], [-0.943, 8.167, 16.776], [-4.622, 6.442, 16.822], [-8.328, 4.661, 16.88], [-7.836, 9.045, 16.932], [-11.088, 7.327, 17.46], [-1.094, 4.725, 17.409], [2.603, 6.45, 17.416], [-4.71, 2.974, 17.495], [-4.084, 7.364, 17.536], [-7.746, 5.567, 17.58], [-7.201, 9.946, 17.601], [-6.493, 7.443, 18.926], [-10.177, 5.551, 19.023], [-9.69, 9.998, 18.802], [-0.394, 2.17, 18.752], [0.239, 6.533, 18.793], [-3.426, 4.804, 18.85], [-2.771, 9.168, 18.895], [-5.164, 9.223, 20.351], [-8.951, 7.55, 20.259], [-8.433, 11.825, 20.208], [0.91, 3.993, 20.171], [-2.788, 2.259, 20.207], [-2.134, 6.636, 20.247], [-5.816, 4.913, 20.275], [-4.612, 10.15, 21.047], [-8.385, 8.479, 20.937], [-12.16, 6.627, 20.894], [1.438, 4.915, 20.89], [-2.237, 3.187, 20.896], [-1.596, 7.567, 20.943], [-5.279, 5.842, 20.974], [-7.691, 5.968, 22.339], [-7.098, 10.304, 22.328], [-10.828, 8.521, 22.266], [2.74, 6.779, 22.257], [-0.938, 5.036, 22.27], [-4.626, 3.312, 22.3], [-3.987, 7.68, 22.347], [-6.408, 7.835, 23.714], [-10.126, 6.082, 23.684], [-9.548, 10.394, 23.654], [-0.28, 2.533, 23.637], [0.345, 6.883, 23.646], [-3.327, 5.141, 23.679], [-2.697, 9.552, 23.699], [-5.857, 8.764, 24.405], [-9.563, 6.996, 24.385], [-8.994, 11.321, 24.342], [0.263, 3.459, 24.336], [0.894, 7.812, 24.334], [-2.79, 6.077, 24.367], [-6.49, 4.401, 24.368], [-8.878, 4.517, 25.775], [-8.288, 8.877, 25.781], [-12.011, 7.09, 25.75], [1.559, 5.316, 25.749], [-2.147, 3.552, 25.734], [-1.519, 7.96, 25.731], [-5.191, 6.234, 25.779]]}, "structure_relaxed_in_r2scan": {"lattice_angstrom": [[4.319, 6.108, 0.0], [-12.957, 6.108, 0.0], [-4.348, -0.081, 45.92]], "species": ["C", "C", "C", "C", "C", "C", "C", "C", "C", "C", "C", "C", "C", "C", "La", "La", "La", "La", "La", "La", "La", "As", "As", "As", "In", "As", "In", "In", "In", "In", "La", "La", "In", "In", "In", "As", "As", "As", "As", "As", "As", "In", "In", "As", "As", "In", "In", "As", "In", "As", "As", "In", "In", "In", "As", "In", "As", "In", "As", "In", "As", "In", "As", "In", "As", "In", "As", "In", "As", "In", "As", "In", "As", "In", "As", "In", "As", "In", "As", "In", "As", "In", "As", "In", "As", "In", "As", "In", "As", "In", "As", "In", "As", "In", "As", "In", "As", "In", "As", "In", "As", "In", "As", "As", "In", "In", "As", "In", "As", "In", "As", "In", "As", "In", "As", "In", "As", "In", "As", "In", "In", "La", "In", "As", "In", "In", "As", "As", "As", "As", "As", "As", "La", "La", "La", "La", "La", "La", "La", "C", "C", "C", "C", "C", "C", "C", "C", "C", "C", "C", "C", "C", "C", "La", "La", "La", "La", "La", "La", "La", "C", "C", "C", "C", "C", "C", "C", "C", "C", "C", "C", "C", "C", "C", "La", "La", "La", "La", "La", "La", "La", "C", "C", "C", "C", "C", "C", "C", "C", "C", "C", "C", "C", "C", "C", "La", "La", "La", "La", "La", "La", "La"], "cartesian_positions_angstrom": [[-0.25, 3.802, -18.868], [-6.43, 9.062, -18.813], [-7.007, 4.771, -18.783], [-3.874, 2.043, -18.752], [3.43, 5.489, -18.813], [-10.11, 7.253, -18.803], [-3.224, 6.457, -18.739], [-0.28, 0.396, -18.304], [0.31, 4.739, -18.149], [-5.846, 9.982, -18.103], [-2.668, 7.43, -18.08], [-6.41, 5.693, -18.073], [-3.263, 2.982, -18.097], [-9.507, 8.183, -18.116], [0.93, 2.213, -17.049], [-5.713, 3.241, -16.909], [-8.854, 5.631, -16.878], [-5.071, 7.56, -16.811], [1.558, 6.471, -16.841], [-8.305, 10.018, -16.868], [-2.065, 4.797, -16.804], [-0.203, 0.182, -15.13], [-3.464, 9.592, -14.868], [-4.36, 5.483, -14.66], [-2.176, 7.204, -14.545], [0.285, 4.531, -14.475], [-7.654, 7.67, -14.471], [-1.555, 2.437, -14.403], [-10.346, 9.134, -14.177], [-5.831, 9.976, -13.804], [-4.416, 3.109, -12.858], [-8.253, 11.806, -12.373], [-8.87, 6.165, -12.129], [-4.48, 6.43, -12.058], [0.197, 5.659, -12.009], [-6.583, 7.918, -11.863], [-2.09, 1.385, -11.904], [-2.017, 7.287, -11.73], [-10.828, 7.96, -11.83], [-4.346, 4.56, -9.97], [-8.632, 4.652, -9.846], [-2.151, 2.969, -9.764], [-2.22, 9.138, -9.737], [0.032, 4.463, -9.669], [-8.685, 10.755, -9.622], [-6.516, 9.285, -9.57], [-10.717, 9.134, -9.511], [-2.177, 7.624, -7.579], [-4.313, 6.046, -7.633], [-6.442, 7.607, -7.55], [-2.2, 1.533, -7.556], [-0.024, 6.092, -7.582], [-8.584, 6.058, -7.594], [-0.024, 0.026, -7.506], [-10.767, 7.545, -7.46], [-6.478, 9.162, -5.399], [-8.638, 4.581, -5.399], [-6.478, 3.054, -5.399], [-4.319, 4.581, -5.399], [-10.797, 9.162, -5.399], [-8.638, 10.689, -5.399], [-2.16, 3.054, -5.399], [0.0, 4.581, -5.399], [-8.638, 6.108, -3.239], [-6.478, 7.635, -3.239], [-4.319, 6.108, -3.239], [-2.16, 7.635, -3.239], [-12.957, 6.108, -3.239], [-10.797, 7.635, -3.239], [0.0, 6.108, -3.239], [-2.16, 1.527, -3.239], [-6.478, 9.162, -1.08], [-8.638, 4.581, -1.08], [-6.478, 3.054, -1.08], [-4.319, 4.581, -1.08], [2.16, 3.054, -1.08], [-8.638, 10.689, -1.08], [-2.16, 3.054, -1.08], [0.0, 4.581, -1.08], [-8.638, 6.108, 1.08], [-6.478, 7.635, 1.08], [-4.319, 6.108, 1.08], [-2.16, 7.635, 1.08], [-12.957, 6.108, 1.08], [-10.797, 7.635, 1.08], [0.0, 6.108, 1.08], [-2.16, 1.527, 1.08], [-6.478, 9.162, 3.239], [-8.638, 4.581, 3.239], [-6.478, 3.054, 3.239], [-4.319, 4.581, 3.239], [-10.797, 9.162, 3.239], [-8.638, 10.689, 3.239], [-2.16, 3.054, 3.239], [0.0, 4.581, 3.239], [-8.638, 6.108, 5.399], [-6.478, 7.635, 5.399], [-4.319, 6.108, 5.399], [-2.16, 7.635, 5.399], [-12.957, 6.108, 5.399], [-10.797, 7.635, 5.399], [0.0, 6.108, 5.399], [-2.16, 1.527, 5.399], [-4.297, 4.305, 7.298], [-1.946, 3.128, 7.516], [-2.29, 9.155, 7.539], [-8.693, 4.615, 7.553], [-6.518, 9.161, 7.584], [-8.695, 10.658, 7.571], [2.121, 2.99, 7.693], [0.109, 4.767, 7.723], [-4.283, 6.402, 8.711], [-6.387, 7.626, 9.738], [4.165, 5.951, 9.826], [-2.064, 1.869, 9.775], [-8.501, 5.923, 9.856], [-2.337, 7.806, 9.789], [-0.032, 6.538, 9.873], [-10.813, 7.364, 9.857], [-7.495, 9.334, 11.982], [-1.659, 3.433, 11.971], [-4.333, 6.85, 12.013], [2.62, 5.346, 12.124], [-0.058, 5.602, 12.418], [-8.074, 4.872, 12.461], [-11.088, 7.59, 12.492], [-3.649, 4.351, 13.459], [-0.621, 1.45, 13.494], [-10.499, 5.2, 13.634], [-6.739, 6.944, 13.693], [-2.972, 8.718, 13.692], [-9.658, 9.481, 13.765], [0.655, 3.918, 15.18], [-2.901, 2.068, 15.376], [-5.908, 4.627, 15.481], [-2.267, 6.403, 15.473], [-5.366, 9.007, 15.572], [-9.081, 7.204, 15.651], [-8.399, 11.643, 15.669], [1.44, 2.124, 16.687], [1.963, 5.59, 16.647], [-1.692, 3.794, 16.729], [-0.971, 8.151, 16.778], [-4.625, 6.436, 16.828], [-8.325, 4.643, 16.892], [-7.842, 9.014, 16.949], [-11.112, 7.268, 17.44], [-1.076, 4.727, 17.382], [2.624, 6.423, 17.391], [-4.698, 2.967, 17.463], [-4.059, 7.354, 17.534], [-7.734, 5.564, 17.569], [-7.171, 9.924, 17.58], [-6.491, 7.427, 18.92], [-10.19, 5.543, 18.992], [-9.663, 9.992, 18.806], [-0.358, 2.133, 18.736], [0.242, 6.514, 18.764], [-3.406, 4.764, 18.835], [-2.775, 9.154, 18.892], [-5.17, 9.214, 20.37], [-8.941, 7.535, 20.283], [-8.422, 11.799, 20.23], [0.915, 3.993, 20.164], [-2.791, 2.247, 20.205], [-2.132, 6.619, 20.247], [-5.805, 4.906, 20.273], [-4.608, 10.146, 21.054], [-8.379, 8.479, 20.947], [-12.158, 6.617, 20.906], [1.445, 4.921, 20.88], [-2.245, 3.175, 20.903], [-1.601, 7.558, 20.941], [-5.279, 5.843, 20.975], [-7.701, 5.972, 22.356], [-7.098, 10.319, 22.332], [-10.83, 8.524, 22.274], [2.738, 6.788, 22.249], [-0.944, 5.031, 22.276], [-4.638, 3.316, 22.306], [-3.998, 7.679, 22.368], [-6.423, 7.86, 23.729], [-10.128, 6.097, 23.695], [-9.558, 10.413, 23.655], [-0.283, 2.538, 23.639], [0.331, 6.897, 23.636], [-3.334, 5.152, 23.681], [-2.714, 9.566, 23.7], [-5.864, 8.791, 24.412], [-9.582, 7.027, 24.395], [-8.99, 11.34, 24.337], [0.245, 3.482, 24.331], [0.884, 7.837, 24.311], [-2.81, 6.106, 24.358], [-6.514, 4.424, 24.367], [-8.894, 4.56, 25.797], [-8.294, 8.896, 25.814], [-12.024, 7.123, 25.765], [1.537, 5.358, 25.747], [-2.173, 3.567, 25.746], [-1.543, 8.006, 25.739], [-5.207, 6.235, 25.809]]}}, {"contact_face": "(101)", "contact_strains_percent": [6.0, -6.2], "area_angstrom2": 105.5, "formula": "C56As51In49La39", "electron_barrier_eV": -0.65, "hole_barrier_eV": 0.9, "interface_energy_J_per_m2": -0.66, "rough_electron_barriers_at_the_semiconductors_upper_and_lower_faces_from_the_field_in_its_middle_eV": [-0.39, -0.91], "depth_of_the_deepest_atom_whose_bonding_differs_from_the_bulks_angstrom": 4.1, "k_mesh": [4, 2, 1], "largest_force_eV_per_angstrom": 0.055, "relaxation_settled": true, "thickest_mixed_layer_angstrom": 2.3, "contact_atoms": 95, "contact_atoms_over_3.6_angstrom_from_the_semiconductors": 75, "structure_from_the_learned_potential": {"lattice_angstrom": [[4.319, 6.108, 0.0], [-12.957, 6.108, 0.0], [3.457, 0.728, 44.018]], "species": ["C", "C", "C", "C", "C", "C", "C", "C", "C", "C", "C", "C", "C", "C", "La", "La", "La", "La", "La", "La", "La", "As", "As", "As", "In", "As", "In", "In", "La", "La", "As", "As", "In", "In", "As", "As", "In", "As", "In", "As", "As", "In", "As", "In", "In", "In", "As", "In", "As", "In", "As", "In", "As", "In", "As", "In", "As", "In", "As", "In", "As", "In", "As", "In", "As", "In", "As", "In", "As", "In", "As", "In", "As", "In", "As", "In", "As", "In", "As", "In", "As", "In", "As", "In", "As", "In", "As", "In", "As", "In", "As", "In", "As", "As", "In", "As", "As", "In", "In", "In", "As", "In", "In", "As", "In", "As", "As", "In", "As", "As", "As", "In", "In", "In", "La", "In", "La", "In", "In", "In", "As", "As", "As", "As", "As", "La", "La", "La", "La", "La", "La", "La", "C", "C", "C", "C", "C", "C", "C", "C", "C", "C", "C", "C", "C", "C", "La", "La", "La", "La", "La", "La", "La", "C", "C", "C", "C", "C", "C", "C", "C", "C", "C", "C", "C", "C", "C", "La", "La", "La", "La", "La", "La", "La", "C", "C", "C", "C", "C", "C", "C", "C", "C", "C", "C", "C", "C", "C", "La", "La", "La", "La", "La", "La", "La"], "cartesian_positions_angstrom": [[-10.005, 8.718, -16.453], [-3.173, 7.92, -16.37], [-6.338, 10.569, -16.322], [-3.621, 3.641, -16.202], [-7.056, 5.362, -16.243], [-0.756, 0.919, -16.068], [-0.485, 5.07, -16.098], [-10.606, 7.793, -15.804], [-3.856, 7.066, -15.645], [-4.25, 2.727, -15.557], [-7.033, 9.775, -15.543], [-7.511, 6.331, -15.529], [3.036, 6.386, -15.058], [0.257, 5.101, -15.045], [-4.477, 9.602, -14.677], [-1.504, 2.989, -14.423], [-1.427, 7.187, -14.383], [-11.699, 6.122, -14.362], [-5.163, 5.351, -14.364], [-8.485, 8.235, -14.18], [1.797, 5.35, -13.008], [-6.629, 3.306, -12.703], [-11.266, 8.468, -12.428], [-6.293, 7.677, -12.202], [-8.11, 5.485, -12.137], [-2.726, 2.005, -11.927], [-2.642, 4.938, -11.928], [-3.953, 7.522, -10.981], [-10.696, 6.342, -10.372], [-0.972, 8.239, -10.31], [-8.726, 10.796, -10.077], [-0.184, 5.01, -9.945], [1.894, 3.445, -9.88], [-6.602, 9.056, -9.813], [-8.55, 4.377, -9.672], [-4.196, 4.728, -9.662], [-2.042, 3.146, -9.45], [-10.822, 7.725, -7.749], [-8.66, 12.116, -7.628], [-6.474, 7.636, -7.604], [-2.156, 7.797, -7.604], [-8.562, 6.038, -7.562], [-2.159, 1.434, -7.514], [-4.212, 6.194, -7.465], [-0.134, 6.148, -7.457], [-6.478, 9.162, -5.399], [-8.638, 4.581, -5.399], [-6.478, 3.054, -5.399], [-4.319, 4.581, -5.399], [-10.797, 9.162, -5.399], [-8.638, 10.689, -5.399], [-2.16, 3.054, -5.399], [0.0, 4.581, -5.399], [-8.638, 6.108, -3.239], [-6.478, 7.635, -3.239], [-4.319, 6.108, -3.239], [-2.16, 7.635, -3.239], [-12.957, 6.108, -3.239], [-10.797, 7.635, -3.239], [0.0, 6.108, -3.239], [-2.16, 1.527, -3.239], [-6.478, 9.162, -1.08], [-8.638, 4.581, -1.08], [-6.478, 3.054, -1.08], [-4.319, 4.581, -1.08], [2.16, 3.054, -1.08], [-8.638, 10.689, -1.08], [-2.16, 3.054, -1.08], [0.0, 4.581, -1.08], [-8.638, 6.108, 1.08], [-6.478, 7.635, 1.08], [-4.319, 6.108, 1.08], [-2.16, 7.635, 1.08], [-12.957, 6.108, 1.08], [-10.797, 7.635, 1.08], [0.0, 6.108, 1.08], [-2.16, 1.527, 1.08], [-6.478, 9.162, 3.239], [-8.638, 4.581, 3.239], [-6.478, 3.054, 3.239], [-4.319, 4.581, 3.239], [-10.797, 9.162, 3.239], [-8.638, 10.689, 3.239], [-2.16, 3.054, 3.239], [0.0, 4.581, 3.239], [-8.638, 6.108, 5.399], [-6.478, 7.635, 5.399], [-4.319, 6.108, 5.399], [-2.16, 7.635, 5.399], [-12.957, 6.108, 5.399], [-10.797, 7.635, 5.399], [0.0, 6.108, 5.399], [-2.16, 1.527, 5.399], [-4.275, 4.483, 7.422], [-6.504, 3.102, 7.474], [-8.697, 4.532, 7.532], [-8.695, 10.662, 7.559], [-6.553, 9.129, 7.571], [-10.831, 9.091, 7.606], [-2.061, 3.049, 7.613], [0.054, 4.651, 7.648], [-4.494, 6.297, 9.231], [-8.715, 6.054, 9.671], [-2.185, 7.673, 9.685], [0.136, 6.178, 9.818], [-6.621, 7.694, 9.837], [-10.878, 7.59, 9.837], [-8.656, 11.694, 9.971], [-2.078, 1.712, 9.994], [-4.756, 4.926, 11.445], [-4.966, 10.453, 11.704], [-6.842, 3.392, 11.742], [-9.723, 9.161, 11.769], [-3.219, 2.857, 12.276], [0.054, 1.689, 12.303], [1.054, 4.946, 12.308], [-2.324, 6.265, 12.343], [-6.18, 7.051, 12.635], [-7.33, 9.832, 13.324], [-8.554, 5.685, 13.833], [-0.925, 8.505, 13.926], [-1.125, 4.101, 13.964], [2.664, 6.096, 14.125], [-10.582, 7.643, 14.158], [-4.207, 7.153, 14.455], [1.27, 4.081, 15.944], [-2.599, 2.303, 15.948], [-5.634, 5.009, 16.043], [-12.335, 5.908, 16.081], [-1.933, 6.638, 16.183], [-4.986, 9.343, 16.298], [-8.655, 7.641, 16.369], [-0.192, 1.905, 17.297], [-3.32, 4.411, 17.344], [0.508, 6.177, 17.338], [-9.413, 9.79, 17.424], [-2.585, 8.792, 17.444], [-6.268, 7.034, 17.485], [-10.05, 5.36, 17.5], [-0.471, 2.92, 18.037], [0.212, 7.186, 18.085], [-7.203, 3.74, 18.127], [3.25, 4.729, 18.116], [-3.544, 5.411, 18.129], [-6.566, 8.092, 18.18], [-10.34, 6.429, 18.17], [-4.237, 7.594, 19.505], [-4.869, 3.247, 19.464], [-7.34, 10.257, 19.461], [-7.949, 5.856, 19.492], [2.542, 6.819, 19.454], [-11.053, 8.557, 19.446], [-1.167, 5.017, 19.477], [-4.979, 9.754, 20.878], [-5.595, 5.391, 20.889], [-12.409, 6.287, 20.862], [-8.704, 8.001, 20.854], [-2.512, 2.835, 20.863], [1.172, 4.564, 20.845], [-1.88, 7.154, 20.88], [-9.578, 4.69, 21.565], [-5.859, 6.438, 21.576], [0.311, 1.236, 21.543], [-8.964, 9.046, 21.544], [-2.773, 3.856, 21.59], [0.94, 5.608, 21.548], [-2.143, 8.19, 21.586], [-3.502, 5.994, 22.96], [0.234, 7.73, 22.929], [-6.602, 8.608, 22.932], [-7.204, 4.231, 22.952], [3.275, 5.067, 22.907], [-10.318, 6.834, 22.939], [-0.392, 3.376, 22.943], [-4.254, 8.153, 24.31], [-4.856, 3.706, 24.32], [-7.378, 10.777, 24.308], [-7.964, 6.402, 24.262], [2.647, 7.196, 24.259], [1.886, 2.842, 24.368], [-1.137, 5.558, 24.252], [-4.526, 9.207, 24.99], [-5.157, 4.754, 24.986], [-7.652, 11.761, 25.085], [-8.25, 7.437, 24.963], [-1.867, 2.131, 24.974], [1.619, 3.898, 25.041], [-1.468, 6.569, 24.971], [-2.67, 4.201, 26.31], [0.928, 6.124, 26.317], [-5.868, 6.872, 26.357], [-2.239, 8.558, 26.447], [-8.951, 9.472, 26.396], [-9.56, 5.178, 26.396], [0.342, 1.58, 26.62]]}, "structure_relaxed_in_r2scan": {"lattice_angstrom": [[4.319, 6.108, 0.0], [-12.957, 6.108, 0.0], [3.504, 0.657, 44.029]], "species": ["C", "C", "C", "C", "C", "C", "C", "C", "C", "C", "C", "C", "C", "C", "La", "La", "La", "La", "La", "La", "La", "As", "As", "As", "In", "As", "In", "In", "La", "La", "As", "As", "In", "In", "As", "As", "In", "As", "In", "As", "As", "In", "As", "In", "In", "In", "As", "In", "As", "In", "As", "In", "As", "In", "As", "In", "As", "In", "As", "In", "As", "In", "As", "In", "As", "In", "As", "In", "As", "In", "As", "In", "As", "In", "As", "In", "As", "In", "As", "In", "As", "In", "As", "In", "As", "In", "As", "In", "As", "In", "As", "In", "As", "As", "In", "As", "As", "In", "In", "In", "As", "In", "In", "As", "In", "As", "As", "In", "As", "As", "As", "In", "In", "In", "La", "In", "La", "In", "In", "In", "As", "As", "As", "As", "As", "La", "La", "La", "La", "La", "La", "La", "C", "C", "C", "C", "C", "C", "C", "C", "C", "C", "C", "C", "C", "C", "La", "La", "La", "La", "La", "La", "La", "C", "C", "C", "C", "C", "C", "C", "C", "C", "C", "C", "C", "C", "C", "La", "La", "La", "La", "La", "La", "La", "C", "C", "C", "C", "C", "C", "C", "C", "C", "C", "C", "C", "C", "C", "La", "La", "La", "La", "La", "La", "La"], "cartesian_positions_angstrom": [[-10.042, 8.811, -16.426], [-3.214, 7.978, -16.369], [-6.362, 10.635, -16.263], [-3.663, 3.665, -16.192], [-7.105, 5.366, -16.268], [-0.763, 1.049, -16.136], [-0.599, 5.163, -16.182], [-10.644, 7.85, -15.832], [-3.915, 7.112, -15.662], [-4.332, 2.727, -15.628], [-7.094, 9.824, -15.536], [-7.538, 6.354, -15.551], [2.979, 6.416, -15.205], [0.211, 5.068, -15.17], [-4.526, 9.612, -14.652], [-1.533, 3.066, -14.5], [-1.497, 7.186, -14.453], [-11.806, 6.245, -14.416], [-5.218, 5.38, -14.441], [-8.518, 8.238, -14.226], [1.761, 5.342, -13.25], [-6.604, 3.346, -12.692], [-11.192, 8.504, -12.384], [-6.345, 7.766, -12.161], [-8.038, 5.516, -12.092], [-2.681, 1.966, -11.948], [-2.683, 4.904, -11.942], [-3.931, 7.52, -11.153], [-10.682, 6.324, -10.412], [-0.962, 8.21, -10.355], [-8.668, 10.78, -9.991], [-0.195, 4.97, -9.892], [1.929, 3.489, -9.896], [-6.546, 9.039, -9.75], [-8.517, 4.373, -9.607], [-4.177, 4.662, -9.644], [-2.016, 3.069, -9.502], [-10.819, 7.743, -7.761], [-8.639, 12.132, -7.621], [-6.452, 7.6, -7.549], [-2.155, 7.814, -7.604], [-8.584, 6.05, -7.569], [-2.152, 1.424, -7.489], [-4.177, 6.169, -7.51], [-0.14, 6.144, -7.468], [-6.478, 9.162, -5.399], [-8.638, 4.581, -5.399], [-6.478, 3.054, -5.399], [-4.319, 4.581, -5.399], [-10.797, 9.162, -5.399], [-8.638, 10.689, -5.399], [-2.16, 3.054, -5.399], [0.0, 4.581, -5.399], [-8.638, 6.108, -3.239], [-6.478, 7.635, -3.239], [-4.319, 6.108, -3.239], [-2.16, 7.635, -3.239], [-12.957, 6.108, -3.239], [-10.797, 7.635, -3.239], [0.0, 6.108, -3.239], [-2.16, 1.527, -3.239], [-6.478, 9.162, -1.08], [-8.638, 4.581, -1.08], [-6.478, 3.054, -1.08], [-4.319, 4.581, -1.08], [2.16, 3.054, -1.08], [-8.638, 10.689, -1.08], [-2.16, 3.054, -1.08], [0.0, 4.581, -1.08], [-8.638, 6.108, 1.08], [-6.478, 7.635, 1.08], [-4.319, 6.108, 1.08], [-2.16, 7.635, 1.08], [-12.957, 6.108, 1.08], [-10.797, 7.635, 1.08], [0.0, 6.108, 1.08], [-2.16, 1.527, 1.08], [-6.478, 9.162, 3.239], [-8.638, 4.581, 3.239], [-6.478, 3.054, 3.239], [-4.319, 4.581, 3.239], [-10.797, 9.162, 3.239], [-8.638, 10.689, 3.239], [-2.16, 3.054, 3.239], [0.0, 4.581, 3.239], [-8.638, 6.108, 5.399], [-6.478, 7.635, 5.399], [-4.319, 6.108, 5.399], [-2.16, 7.635, 5.399], [-12.957, 6.108, 5.399], [-10.797, 7.635, 5.399], [0.0, 6.108, 5.399], [-2.16, 1.527, 5.399], [-4.291, 4.513, 7.427], [-6.516, 3.115, 7.502], [-8.721, 4.538, 7.515], [-8.7, 10.676, 7.513], [-6.58, 9.115, 7.594], [-10.832, 9.107, 7.621], [-2.086, 3.069, 7.654], [0.039, 4.663, 7.632], [-4.514, 6.34, 9.252], [-8.727, 6.084, 9.652], [-2.207, 7.69, 9.68], [0.117, 6.178, 9.857], [-6.645, 7.726, 9.855], [-10.877, 7.615, 9.82], [-8.667, 11.696, 9.954], [-2.126, 1.764, 10.018], [-4.789, 4.922, 11.432], [-5.003, 10.429, 11.63], [-6.876, 3.393, 11.745], [-9.673, 9.211, 11.787], [-3.251, 2.846, 12.348], [0.08, 1.706, 12.291], [1.079, 4.93, 12.304], [-2.347, 6.239, 12.363], [-6.216, 6.948, 12.761], [-7.307, 9.71, 13.386], [-8.724, 5.609, 13.858], [-1.014, 8.507, 13.939], [-1.1, 4.08, 13.943], [2.654, 6.147, 14.093], [-10.595, 7.653, 14.17], [-4.192, 7.138, 14.477], [1.288, 4.082, 15.998], [-2.566, 2.303, 16.009], [-5.62, 4.995, 16.146], [-12.332, 5.927, 16.104], [-1.916, 6.602, 16.237], [-4.964, 9.31, 16.367], [-8.618, 7.646, 16.373], [-0.169, 1.9, 17.318], [-3.301, 4.408, 17.343], [0.541, 6.172, 17.342], [-9.364, 9.78, 17.43], [-2.577, 8.723, 17.508], [-6.256, 7.011, 17.538], [-10.016, 5.352, 17.507], [-0.472, 2.927, 18.043], [0.22, 7.183, 18.088], [-7.208, 3.712, 18.128], [3.264, 4.734, 18.098], [-3.557, 5.394, 18.153], [-6.567, 8.103, 18.187], [-10.329, 6.448, 18.13], [-4.244, 7.531, 19.513], [-4.862, 3.212, 19.446], [-7.344, 10.244, 19.443], [-7.963, 5.82, 19.474], [2.546, 6.801, 19.43], [-11.042, 8.551, 19.432], [-1.155, 5.009, 19.47], [-4.966, 9.719, 20.892], [-5.594, 5.359, 20.897], [-12.38, 6.283, 20.87], [-8.681, 7.96, 20.862], [-2.504, 2.826, 20.865], [1.212, 4.55, 20.851], [-1.863, 7.14, 20.893], [-9.561, 4.67, 21.557], [-5.868, 6.401, 21.589], [0.328, 1.24, 21.536], [-8.938, 9.023, 21.526], [-2.752, 3.853, 21.59], [0.959, 5.602, 21.542], [-2.149, 8.177, 21.594], [-3.491, 5.991, 22.986], [0.244, 7.717, 22.912], [-6.582, 8.607, 22.945], [-7.19, 4.2, 22.979], [3.289, 5.05, 22.891], [-10.307, 6.818, 22.948], [-0.367, 3.391, 22.939], [-4.247, 8.139, 24.321], [-4.835, 3.696, 24.305], [-7.331, 10.772, 24.273], [-7.935, 6.387, 24.274], [2.66, 7.169, 24.226], [1.928, 2.845, 24.331], [-1.143, 5.55, 24.251], [-4.519, 9.2, 24.998], [-5.152, 4.747, 24.964], [-7.618, 11.752, 25.058], [-8.235, 7.441, 24.936], [-1.837, 2.103, 24.938], [1.618, 3.908, 24.974], [-1.48, 6.581, 24.943], [-2.689, 4.151, 26.301], [0.913, 6.081, 26.305], [-5.833, 6.823, 26.376], [-2.226, 8.53, 26.436], [-8.938, 9.478, 26.382], [-9.56, 5.165, 26.408], [0.35, 1.508, 26.632]]}}, {"contact_face": "(101)", "contact_strains_percent": [5.1, -5.5], "area_angstrom2": 105.5, "formula": "C56As49In48La37", "electron_barrier_eV": -0.83, "hole_barrier_eV": 1.08, "interface_energy_J_per_m2": -0.49, "k_mesh": [4, 4, 1], "largest_force_eV_per_angstrom": 0.039, "relaxation_settled": true, "thickest_mixed_layer_angstrom": 1.7, "contact_atoms": 93, "contact_atoms_over_3.6_angstrom_from_the_semiconductors": 73, "structure_from_the_learned_potential": {"lattice_angstrom": [[8.638, 6.108, 0.0], [-8.638, 6.108, 0.0], [2.529, -2.509, 42.283]], "species": ["C", "C", "C", "C", "C", "C", "C", "C", "C", "C", "C", "C", "C", "C", "La", "La", "La", "La", "La", "La", "La", "As", "As", "In", "As", "In", "In", "In", "As", "La", "In", "In", "As", "As", "In", "As", "In", "As", "As", "As", "As", "In", "As", "In", "In", "In", "In", "As", "In", "As", "In", "As", "In", "As", "In", "As", "In", "As", "In", "As", "In", "As", "In", "As", "In", "As", "In", "As", "In", "As", "In", "As", "In", "As", "In", "As", "In", "As", "In", "As", "In", "As", "In", "As", "In", "As", "In", "As", "In", "As", "In", "As", "In", "As", "In", "In", "In", "In", "As", "As", "As", "As", "As", "In", "As", "In", "As", "As", "In", "In", "La", "In", "In", "In", "As", "As", "As", "As", "In", "As", "La", "La", "La", "La", "La", "La", "La", "C", "C", "C", "C", "C", "C", "C", "C", "C", "C", "C", "C", "C", "C", "La", "La", "La", "La", "La", "La", "La", "C", "C", "C", "C", "C", "C", "C", "C", "C", "C", "C", "C", "C", "C", "La", "La", "La", "La", "La", "La", "La", "C", "C", "C", "C", "C", "C", "C", "C", "C", "C", "C", "C", "C", "C", "La", "La", "La", "La", "La", "La", "La"], "cartesian_positions_angstrom": [[-1.014, 3.586, -16.419], [0.21, 11.395, -16.387], [5.111, 6.144, -16.336], [-4.743, 4.41, -16.325], [1.493, 7.008, -16.327], [-2.331, 7.905, -16.328], [2.669, 2.653, -16.301], [-1.144, 2.449, -15.789], [0.068, 10.269, -15.752], [4.972, 5.024, -15.695], [-6.112, 7.629, -15.684], [-2.444, 6.78, -15.69], [1.369, 5.895, -15.671], [3.779, 9.419, -15.629], [7.15, 6.357, -14.579], [-0.268, 8.018, -14.533], [0.906, 3.642, -14.505], [-2.696, 4.489, -14.498], [-6.464, 5.41, -14.438], [3.482, 7.244, -14.392], [-3.978, 8.915, -14.349], [-2.395, 2.126, -12.317], [2.29, 1.98, -12.308], [-0.226, 10.497, -12.233], [1.674, 8.384, -12.23], [-0.119, 5.93, -12.102], [5.286, 5.457, -12.057], [-4.301, 6.154, -12.06], [-2.142, 7.849, -11.994], [-0.065, 1.231, -10.661], [2.412, 3.276, -9.897], [-2.433, 3.364, -9.869], [0.014, 4.588, -9.803], [-4.517, 4.864, -9.733], [2.171, 9.172, -9.732], [4.55, 4.71, -9.645], [-2.148, 9.008, -9.577], [-0.024, 10.638, -9.503], [-2.155, 1.664, -7.731], [2.137, 1.646, -7.714], [2.178, 7.623, -7.602], [0.047, 6.042, -7.56], [-2.143, 7.517, -7.468], [4.374, 6.191, -7.47], [-4.394, 6.165, -7.467], [-0.017, 0.101, -7.396], [-2.16, 9.162, -5.399], [-4.319, 4.581, -5.399], [2.16, 3.054, -5.399], [0.0, 10.689, -5.399], [2.16, 9.162, -5.399], [0.0, 4.581, -5.399], [-2.16, 3.054, -5.399], [4.319, 4.581, -5.399], [-8.638, 6.108, -3.239], [-2.16, 7.635, -3.239], [4.319, 6.108, -3.239], [2.16, 1.527, -3.239], [-4.319, 6.108, -3.239], [2.16, 7.635, -3.239], [0.0, 6.108, -3.239], [-2.16, 1.527, -3.239], [2.16, 3.054, -1.08], [0.0, 10.689, -1.08], [-2.16, 3.054, -1.08], [4.319, 4.581, -1.08], [-2.16, 9.162, -1.08], [-4.319, 4.581, -1.08], [2.16, 9.162, -1.08], [0.0, 4.581, -1.08], [4.319, 6.108, 1.08], [-6.478, 7.635, 1.08], [0.0, 6.108, 1.08], [-2.16, 1.527, 1.08], [-8.638, 6.108, 1.08], [-2.16, 7.635, 1.08], [-4.319, 6.108, 1.08], [2.16, 7.635, 1.08], [-2.16, 3.054, 3.239], [4.319, 4.581, 3.239], [2.16, 9.162, 3.239], [0.0, 4.581, 3.239], [2.16, 3.054, 3.239], [0.0, 10.689, 3.239], [-2.16, 9.162, 3.239], [-4.319, 4.581, 3.239], [0.0, 6.108, 5.399], [-2.16, 1.527, 5.399], [-4.319, 6.108, 5.399], [2.16, 7.635, 5.399], [4.319, 6.108, 5.399], [-6.478, 7.635, 5.399], [0.0, 0.0, 5.399], [-2.16, 7.635, 5.399], [-2.244, 9.169, 7.453], [2.125, 9.216, 7.466], [2.176, 3.136, 7.481], [-2.12, 3.048, 7.532], [-4.311, 4.545, 7.55], [0.015, 4.614, 7.588], [-0.075, 10.683, 7.608], [4.308, 4.708, 7.77], [-6.382, 7.72, 9.633], [-4.315, 6.065, 9.677], [-2.136, 7.588, 9.666], [-8.384, 6.17, 9.691], [-2.056, 1.572, 9.75], [1.969, 7.961, 9.758], [0.059, 6.08, 9.777], [4.126, 6.594, 9.816], [-2.282, 10.517, 10.609], [1.407, 2.384, 12.015], [2.363, 9.323, 12.043], [-2.182, 2.937, 12.049], [-0.05, 4.766, 12.078], [-4.076, 4.988, 12.111], [3.961, 3.409, 12.217], [0.209, 11.115, 12.227], [-2.345, 7.669, 12.384], [4.518, 5.828, 12.507], [-5.742, 6.231, 14.381], [1.859, 4.534, 14.453], [-0.764, 0.889, 14.472], [-1.972, 5.235, 14.516], [0.353, 8.92, 14.548], [4.172, 7.991, 14.589], [-3.175, 9.836, 14.766], [2.58, 10.147, 15.68], [1.412, 2.288, 15.691], [0.169, 6.599, 15.711], [-3.604, 7.466, 15.755], [-2.29, 3.064, 15.788], [-1.032, 10.994, 15.835], [3.835, 5.806, 15.897], [1.26, 1.174, 16.335], [-3.72, 6.326, 16.352], [0.056, 5.492, 16.373], [2.444, 9.056, 16.38], [-2.408, 1.953, 16.448], [3.704, 4.668, 16.518], [-1.164, 9.877, 16.524], [-0.295, 3.221, 17.729], [2.132, 6.774, 17.771], [-5.264, 8.465, 17.756], [5.883, 5.851, 17.816], [-4.029, 4.082, 17.739], [-1.558, 7.595, 17.753], [0.928, 11.107, 17.745], [-0.62, 0.981, 19.195], [1.804, 4.491, 19.177], [-5.578, 6.209, 19.164], [-3.13, 9.686, 19.207], [4.27, 7.962, 19.183], [-1.891, 5.316, 19.152], [0.576, 8.85, 19.195], [7.898, 5.977, 19.822], [1.721, 3.364, 19.781], [-5.677, 5.097, 19.792], [-3.23, 8.554, 19.797], [4.175, 6.848, 19.81], [-1.988, 4.203, 19.778], [0.452, 7.728, 19.8], [0.138, 5.452, 21.171], [2.607, 8.95, 21.178], [3.841, 4.584, 21.18], [-2.319, 1.954, 21.182], [-3.553, 6.302, 21.173], [-1.097, 9.811, 21.184], [1.393, 1.093, 21.178], [-0.187, 3.195, 22.555], [2.267, 6.692, 22.557], [-5.127, 8.433, 22.556], [5.973, 5.793, 22.564], [-3.898, 4.043, 22.553], [-1.433, 7.536, 22.562], [1.037, 11.048, 22.561], [-0.297, 2.075, 23.167], [2.173, 5.578, 23.179], [-5.215, 7.307, 23.16], [5.87, 4.675, 23.181], [4.642, 9.032, 23.169], [-1.541, 6.419, 23.177], [0.922, 9.928, 23.172], [0.59, 7.656, 24.599], [-5.56, 5.048, 24.573], [4.326, 6.787, 24.61], [-1.879, 4.148, 24.618], [-3.099, 8.518, 24.609], [8.007, 5.934, 24.6], [1.844, 3.312, 24.594]]}, "structure_relaxed_in_r2scan": {"lattice_angstrom": [[8.638, 6.108, 0.0], [-8.638, 6.108, 0.0], [2.48, -2.47, 42.278]], "species": ["C", "C", "C", "C", "C", "C", "C", "C", "C", "C", "C", "C", "C", "C", "La", "La", "La", "La", "La", "La", "La", "As", "As", "In", "As", "In", "In", "In", "As", "La", "In", "In", "As", "As", "In", "As", "In", "As", "As", "As", "As", "In", "As", "In", "In", "In", "In", "As", "In", "As", "In", "As", "In", "As", "In", "As", "In", "As", "In", "As", "In", "As", "In", "As", "In", "As", "In", "As", "In", "As", "In", "As", "In", "As", "In", "As", "In", "As", "In", "As", "In", "As", "In", "As", "In", "As", "In", "As", "In", "As", "In", "As", "In", "As", "In", "In", "In", "In", "As", "As", "As", "As", "As", "In", "As", "In", "As", "As", "In", "In", "La", "In", "In", "In", "As", "As", "As", "As", "In", "As", "La", "La", "La", "La", "La", "La", "La", "C", "C", "C", "C", "C", "C", "C", "C", "C", "C", "C", "C", "C", "C", "La", "La", "La", "La", "La", "La", "La", "C", "C", "C", "C", "C", "C", "C", "C", "C", "C", "C", "C", "C", "C", "La", "La", "La", "La", "La", "La", "La", "C", "C", "C", "C", "C", "C", "C", "C", "C", "C", "C", "C", "C", "C", "La", "La", "La", "La", "La", "La", "La"], "cartesian_positions_angstrom": [[-1.004, 3.594, -16.403], [0.237, 11.397, -16.39], [5.139, 6.157, -16.328], [-4.718, 4.449, -16.312], [1.49, 7.036, -16.326], [-2.32, 7.924, -16.319], [2.71, 2.667, -16.277], [-1.109, 2.425, -15.816], [0.068, 10.261, -15.759], [5.02, 5.01, -15.722], [-6.09, 7.617, -15.703], [-2.418, 6.766, -15.726], [1.354, 5.886, -15.729], [3.794, 9.413, -15.688], [7.167, 6.355, -14.607], [-0.278, 8.041, -14.582], [0.939, 3.673, -14.546], [-2.692, 4.53, -14.52], [-6.471, 5.436, -14.466], [3.471, 7.267, -14.437], [-3.952, 8.966, -14.372], [-2.487, 2.159, -12.329], [2.3, 1.985, -12.279], [-0.333, 10.482, -12.244], [1.633, 8.36, -12.206], [-0.061, 5.947, -12.09], [5.29, 5.503, -12.101], [-4.326, 6.159, -12.059], [-2.148, 7.797, -11.965], [-0.123, 1.15, -10.784], [2.394, 3.282, -9.911], [-2.423, 3.369, -9.891], [0.015, 4.585, -9.783], [-4.529, 4.835, -9.729], [2.146, 9.158, -9.748], [4.531, 4.714, -9.681], [-2.162, 9.02, -9.6], [-0.033, 10.626, -9.488], [-2.156, 1.676, -7.7], [2.139, 1.66, -7.682], [2.182, 7.623, -7.581], [0.042, 6.048, -7.581], [-2.152, 7.527, -7.462], [4.386, 6.175, -7.511], [-4.401, 6.164, -7.493], [-0.015, 0.104, -7.424], [-2.16, 9.162, -5.399], [-4.319, 4.581, -5.399], [2.16, 3.054, -5.399], [0.0, 10.689, -5.399], [2.16, 9.162, -5.399], [0.0, 4.581, -5.399], [-2.16, 3.054, -5.399], [4.319, 4.581, -5.399], [-8.638, 6.108, -3.239], [-2.16, 7.635, -3.239], [4.319, 6.108, -3.239], [2.16, 1.527, -3.239], [-4.319, 6.108, -3.239], [2.16, 7.635, -3.239], [0.0, 6.108, -3.239], [-2.16, 1.527, -3.239], [2.16, 3.054, -1.08], [0.0, 10.689, -1.08], [-2.16, 3.054, -1.08], [4.319, 4.581, -1.08], [-2.16, 9.162, -1.08], [-4.319, 4.581, -1.08], [2.16, 9.162, -1.08], [0.0, 4.581, -1.08], [4.319, 6.108, 1.08], [-6.478, 7.635, 1.08], [0.0, 6.108, 1.08], [-2.16, 1.527, 1.08], [-8.638, 6.108, 1.08], [-2.16, 7.635, 1.08], [-4.319, 6.108, 1.08], [2.16, 7.635, 1.08], [-2.16, 3.054, 3.239], [4.319, 4.581, 3.239], [2.16, 9.162, 3.239], [0.0, 4.581, 3.239], [2.16, 3.054, 3.239], [0.0, 10.689, 3.239], [-2.16, 9.162, 3.239], [-4.319, 4.581, 3.239], [0.0, 6.108, 5.399], [-2.16, 1.527, 5.399], [-4.319, 6.108, 5.399], [2.16, 7.635, 5.399], [4.319, 6.108, 5.399], [-6.478, 7.635, 5.399], [0.0, 0.0, 5.399], [-2.16, 7.635, 5.399], [-2.246, 9.175, 7.468], [2.127, 9.206, 7.49], [2.174, 3.124, 7.517], [-2.111, 3.034, 7.567], [-4.306, 4.541, 7.534], [0.012, 4.621, 7.581], [-0.064, 10.685, 7.572], [4.302, 4.719, 7.726], [-6.367, 7.723, 9.653], [-4.307, 6.05, 9.69], [-2.143, 7.578, 9.625], [-8.356, 6.148, 9.692], [-2.038, 1.544, 9.745], [1.992, 7.928, 9.747], [0.053, 6.084, 9.805], [4.154, 6.554, 9.811], [-2.24, 10.434, 10.709], [1.309, 2.348, 12.062], [2.371, 9.28, 12.061], [-2.16, 2.91, 12.08], [-0.074, 4.753, 12.06], [-4.09, 4.96, 12.103], [3.903, 3.328, 12.264], [0.225, 11.076, 12.206], [-2.505, 7.564, 12.397], [4.459, 5.734, 12.459], [-5.698, 6.239, 14.484], [1.866, 4.523, 14.54], [-0.718, 0.881, 14.558], [-1.934, 5.23, 14.609], [0.402, 8.859, 14.615], [4.213, 7.959, 14.617], [-3.152, 9.779, 14.813], [2.606, 10.161, 15.743], [1.418, 2.314, 15.772], [0.188, 6.618, 15.779], [-3.557, 7.495, 15.832], [-2.305, 3.09, 15.871], [-1.003, 10.992, 15.894], [3.879, 5.813, 15.907], [1.274, 1.166, 16.371], [-3.68, 6.313, 16.365], [0.062, 5.467, 16.386], [2.468, 9.023, 16.373], [-2.397, 1.936, 16.46], [3.733, 4.65, 16.501], [-1.136, 9.844, 16.532], [-0.298, 3.255, 17.75], [2.135, 6.771, 17.754], [-5.251, 8.488, 17.766], [5.872, 5.862, 17.824], [-4.039, 4.118, 17.767], [-1.551, 7.59, 17.768], [0.943, 11.13, 17.765], [-0.606, 1.0, 19.206], [1.822, 4.513, 19.199], [-5.562, 6.237, 19.184], [-3.114, 9.708, 19.219], [4.287, 7.979, 19.183], [-1.877, 5.336, 19.174], [0.609, 8.87, 19.202], [7.885, 5.995, 19.828], [1.71, 3.386, 19.802], [-5.695, 5.126, 19.816], [-3.237, 8.582, 19.819], [4.166, 6.868, 19.815], [-2.008, 4.222, 19.802], [0.456, 7.749, 19.805], [0.125, 5.47, 21.179], [2.614, 8.967, 21.179], [3.837, 4.604, 21.191], [-2.323, 1.979, 21.185], [-3.554, 6.318, 21.182], [-1.098, 9.819, 21.192], [1.39, 1.106, 21.187], [-0.187, 3.205, 22.549], [2.279, 6.705, 22.549], [-5.12, 8.444, 22.56], [5.981, 5.805, 22.563], [-3.885, 4.06, 22.547], [-1.427, 7.556, 22.555], [1.047, 11.054, 22.556], [-0.324, 2.09, 23.172], [2.145, 5.592, 23.174], [-5.237, 7.318, 23.167], [5.851, 4.688, 23.182], [4.628, 9.048, 23.162], [-1.569, 6.439, 23.176], [0.906, 9.933, 23.165], [0.576, 7.668, 24.59], [-5.562, 5.048, 24.577], [4.307, 6.825, 24.605], [-1.89, 4.193, 24.612], [-3.105, 8.54, 24.606], [7.994, 5.948, 24.596], [1.817, 3.328, 24.582]]}}], "notes_on_the_results": {"notes": ["at electron barriers under 0.11 eV the Fermi level is inside r²SCAN's own conduction band, whose electrons may hold the barrier up", "in all of its cells the two crystals have mixed, so the interface isn't abrupt: the barrier there is that of the mixed layer found, and not of the contact's own crystal and face, and the interface energy includes the heat of that reaction, as far as this thin cell and short search let it go", "the search could add or remove atoms at the chemical potentials given, as if from a reservoir, and the interface energy includes what that gained; had the two crystals been their only source, with pure elements left over, the same cells would give −0.09 J/m², or less if those elements reacted in turn"]}, "run_times": ["structure search with the learned potential PET-MAD, 4 runs (186 to 202 atoms): 1,062 to 1,269 s each on 16 vCPUs (AMD EPYC).", "r²SCAN relaxation in our DFT code, 3 runs (190 to 202 atoms): 261 to 387 s each on 60 vCPUs (AMD EPYC, Intel Xeon).", "r²SCAN single point in our DFT code (202 atoms): 425 s on 60 vCPUs (AMD EPYC).", "r²SCAN single point in our DFT code, 2 runs (190 to 195 atoms): 250 to 292 s each on 60 vCPUs (AMD EPYC, Intel Xeon)."]}